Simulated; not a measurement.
{"formula": "TaMo2", "space_group": "P-3m1", "property": "electric field gradients and quadrupole couplings", "method": {"name": "r²SCAN", "program": "dft", "known_error": "In our tests on 74 crystals, 83 quadrupole couplings of various elements lay typically 10% from the measured ones, and within 25% four times in five, though small ones can be far off."}, "notes": ["The gradients are for atoms at rest. Vzz is the tensor's principal value of largest size. A coupling is the size of eQVzz/h, for the isotope's tabulated quadrupole moment Q (Stone, IAEA, INDC(NDS)-0833, 2021). A site's number counts its element's sites in the structure's order.", "Spin–orbit coupling is left out, which can move the gradients at and beside Ta. In our tests it moved some heavy elements' by next to nothing, and Bi's in Bi₂Se₃ by over half."], "caution": "Some of these results are doubtful; see the notes after them.", "structure": {"cell": {"a": 4.519, "c": 5.529}, "sites": [["Ta", "2d", "1/3", "2/3", 0.1647], ["Mo", "1a", 0, 0, 0], ["Mo", "1b", 0, 0, 0.5], ["Mo", "2d", "1/3", "2/3", 0.6629]], "relaxed_in": "r²SCAN", "starting_structure": "a calculated one from the Alexandria database"}, "values": {"sites": {"Ta": {"Vzz_1e21_V_per_m2": -0.39, "asymmetry": 0.0, "isotope": "181Ta", "quadrupole_coupling_size_MHz": 29.8, "highest_NQR_line_MHz": 6.39}, "Mo1": {"Vzz_1e21_V_per_m2": -0.51, "asymmetry": 0.0, "Vzz_axis": "along c (towards a neighbouring Mo)", "isotope": "95Mo", "quadrupole_coupling_size_MHz": 0.273, "highest_NQR_line_MHz": 0.082}, "Mo2": {"Vzz_1e21_V_per_m2": 0.4, "asymmetry": 0.0, "Vzz_axis": "along c (towards a neighbouring Mo)", "isotope": "95Mo", "quadrupole_coupling_size_MHz": 0.214, "highest_NQR_line_MHz": 0.064}, "Mo3": {"Vzz_1e21_V_per_m2": 0.41, "asymmetry": 0.0, "Vzz_axis": "along c (towards a neighbouring Ta)", "isotope": "95Mo", "quadrupole_coupling_size_MHz": 0.216, "highest_NQR_line_MHz": 0.065}}}, "ground_state": {"method": "r²SCAN", "program": "dft", "energy_above_hull_meV_per_atom": 25, "magnetic_order": "none"}, "notes_on_the_results": {"notes": ["At Mo1, a coarser mesh of k-points changes the gradient by 14%.", "At Mo2, a coarser mesh of k-points changes the gradient by 11%.", "At Mo3, a coarser mesh of k-points changes the gradient by 8%.", "By Löwdin's projections, Mo1's d orbitals hold 5.36 electrons, and dxy + dx²−y² − (dxz + dyz)/2 − dz² is +0.10, with z along the axis of Vzz; Mo2's d orbitals hold 5.20 electrons, and dxy + dx²−y² − (dxz + dyz)/2 − dz² is 0.00, with z along the axis of Vzz; Mo3's d orbitals hold 5.34 electrons, and dxy + dx²−y² − (dxz + dyz)/2 − dz² is −0.05, with z along the axis of Vzz. These counts move charge from anions to cations, so they compare only between sites with like neighbours, and to about 0.03 electron. A positive imbalance makes Vzz more positive, but uneven p orbitals, which aren't counted, often outweigh it.", "At Ta, a coarser mesh of k-points may change the gradient by up to a quarter, or by 0.04 × 10²¹ V/m² where it is small.", "The remaining notes are on the crystal's structure and ground state.", "The crystal lies 25 meV per atom above another structure of this formula, one from OQMD in space group I4/mmm."]}, "run_times": {"this_property": ["r²SCAN single point with electric field gradients (6 atoms, 3,888 k-points): 15 s on 16 vCPUs (Intel Xeon).", "r²SCAN single point with electric field gradients (6 atoms, 2,304 k-points): 36 s on 4 vCPUs (Intel Xeon).", "r²SCAN single point (6 atoms, 972 k-points): 27 s on 4 vCPUs (Intel Xeon).", "Together these used 8.2 vCPU-minutes."]}}